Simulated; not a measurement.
{"formula": "Zr6Rh2N", "space_group": "C2/m", "property": "relaxed structure and formation energy", "method": {"name": "r²SCAN", "program": "dft", "known_error": "On alloys and other crystals with few anions or none in our tests, it missed measured formation enthalpies by 0.05 eV per atom and volumes by 1.5% on average. Its competing phases and elements may have used any of our builds. Put on one zero, their energies agreed within 0.13 meV per atom in nine of ten, but about one magnetic run in fifty ended in another state."}, "notes": ["A learned potential took the relaxation's first steps, and DFT finished it. No distortion of lower symmetry was looked for, except any that an order of spins or orbitals brings, so the crystal may be unstable against one.", "The hull is built from a list of measured and predicted phases of these elements, in the same method. Most of those were relaxed by a learned potential and then loosely by DFT, which in a few left the potential's cell as it was.", "In our tests the cohesive energies of 22 transition metals missed by 0.4 eV per atom on average, and a compound carries its elements' errors in proportion.", "The states at the Fermi level are averaged over about 0.1 eV.", "A label such as Zr1 counts that element's sites, in the structure's order.", "The formation energy is relative to ω-Zr (lower in r²SCAN than its usual form), fcc Rh and N₂ molecules.", "Our list of phases has no other structure of this formula, so none was compared."], "values": {"formation_energy_eV_per_atom": -0.851, "energy_above_hull_meV_per_atom": 10, "cohesive_energy_eV_per_atom": 6.39, "band_gap_eV": 0.0, "states_at_fermi_level_per_eV_per_atom": 0.87, "unenhanced_sommerfeld_coefficient_mJ_per_K2_per_mol_of_atoms": 2.05, "density_g_per_cm3": 7.52, "volume_Å3_per_atom": 18.83, "magnetic_order": "none", "dimensions_of_bonding": 3, "is_polar": false, "nearest_neighbours_Å": {"Zr–N": 2.25, "Zr–Rh": 2.62}, "neighbours": {"Zr1": "1 N at 2.25 Å, 3 Rh (2 at 2.77 and 1 at 3.44 Å) and 10 Zr at 3.19 to 3.42 Å", "Zr2": "3 Rh (2 at 2.62 and 1 at 2.97 Å, the nearest two 79° apart) and 10 Zr at 3.13 to 3.47 Å", "Zr3": "2 N at 2.29 Å (94° apart), 3 Rh (2 at 2.79 and 1 at 3.28 Å) and 10 Zr at 3.13 to 3.47 Å", "Rh": "9 Zr at 2.62 to 3.44 Å and 2 Rh at 3.34 Å", "N": "6 Zr (2 at 2.25 and 4 at 2.29 Å) [NZr₆ octahedron, angles 86 to 94°]"}, "lowest_mixture_of_other_formulas": [{"formula": "Zr3RhN", "space_group": "Cmcm", "share_of_atoms": 0.556, "formation_energy_eV_per_atom": -1.195, "structure_is_from": "Alexandria"}, {"formula": "Zr7Rh3", "space_group": "P6_3mc", "share_of_atoms": 0.37, "formation_energy_eV_per_atom": -0.532, "structure_is_from": "Alexandria"}, {"formula": "Zr", "share_of_atoms": 0.074}], "energy_above_that_mixture_meV_per_atom": 10}, "structure": {"cell": {"a": 11.229, "b": 3.344, "c": 9.028, "beta": 90.09}, "sites": [["Zr", "4i", 0.0649, 0, 0.7642], ["Zr", "4i", 0.3679, 0, 0.5557], ["Zr", "4i", 0.3688, 0, 0.9406], ["Rh", "4i", 0.2404, 0, 0.2667], ["N", "2a", 0, 0, 0]], "relaxed_in": "r²SCAN", "before_relaxation": {"source": "a calculated one from the Alexandria database", "space_group": "C2/m", "cell": {"a": 11.281, "b": 3.354, "c": 9.066, "beta": 90.06}, "sites": [["Zr", "4i", 0.0635, 0, 0.7627], ["Zr", "4i", 0.3682, 0, 0.5525], ["Zr", "4i", 0.3684, 0, 0.942], ["Rh", "4i", 0.2404, 0, 0.2645], ["N", "2a", 0, 0, 0]]}}, "notes_on_the_results": {"notes": ["No lower state came from starting with parallel or opposed spins. The first, coarse run had moments, which died in the relaxation."]}, "run_times": {"relaxation_and_ground_state": ["The learned potential PET-MAD, first guess at the structure, which DFT may not use (9 atoms): 14 s on 4 vCPUs (Intel Xeon).", "r²SCAN single point, 2 runs (9 atoms): 10 s (192 k-points, light settings) and 17 s (60 k-points, spin-polarised) on 4 vCPUs (AMD EPYC).", "r²SCAN single point, 17 runs: from 8 s (9 atoms, 192 k-points, spin-polarised, light settings) to 32 s (18 atoms, 96 k-points, spin-polarised, light settings) on 16 vCPUs (AMD EPYC), summing to 4.1 min.", "r²SCAN relaxation, 3 runs (9 atoms): from 23 s (576 k-points, 6 steps) to 46 s (288 k-points, spin-polarised, 9 steps) on 16 vCPUs (AMD EPYC), summing to 1.9 min.", "r²SCAN single point with band energies (9 atoms, 288 k-points, bands at 348 k-points): 14 s on 16 vCPUs (AMD EPYC).", "Together these used 1.7 vCPU-hours."]}}